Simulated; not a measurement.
{"formula": "Li11Nb12O36", "space_group": "P1", "property": "band gap", "method": {"name": "HSE06, without phonons or spin–orbit coupling", "program": "dft", "known_error": "We have no test on such magnets, and in our tests on 44 magnetic insulators of 3d metals HSE06 missed the measured gap by 0.7 eV on average."}, "notes": ["The least direct gap is taken within one spin.", "Coordinates of k are in the reciprocal axes of the conventional cell.", "The remaining notes are on the crystal's structure and ground state.", "r²SCAN can choose the wrong magnetic order, or give one to a crystal that really has none."], "caution": "The crystal's structure or ground state is in some doubt; see the notes after the results.", "values": {"band_gap_eV": 2.37, "gap_type": "indirect", "valence_top_at": "Γ", "conduction_bottom_at": "zone-boundary point k = (0, 0.5, 0)", "least_direct_gap_eV": 2.54, "least_direct_gap_at": "zone-boundary point k = (0, 0.5, 0.5)", "sizes_of_the_largest_moments_within_atomic_spheres_μB": {"O": 0.79}}, "structure": {"cell": {"a": 5.169, "b": 5.494, "c": 25.488, "alpha": 86.64, "beta": 90.07, "gamma": 62.09}, "sites": [["Li", "1a", 0, 0, 0], ["Li", "1a", -0.0077, 0.005, 0.5006], ["Li", "1a", -0.0035, 1.002, 0.7509], ["Li", "1a", 0.1273, 0.7815, 0.2389], ["Li", "1a", 0.3279, 0.3345, 0.8339], ["Li", "1a", 0.3283, 0.3373, 0.5845], ["Li", "1a", 0.3366, 0.3385, 0.0834], ["Li", "1a", 0.3289, 0.3378, 0.3347], ["Li", "1a", 0.6601, 0.6698, 0.6676], ["Li", "1a", 0.6654, 0.667, 0.9177], ["Li", "1a", 0.6614, 0.6739, 0.4191], ["Nb", "1a", 0.0679, 0.9153, 0.1189], ["Nb", "1a", 0.0391, 0.9147, 0.8707], ["Nb", "1a", 0.0379, 0.9179, 0.6211], ["Nb", "1a", 0.0353, 0.9205, 0.3705], ["Nb", "1a", 0.3695, 0.2504, 0.7042], ["Nb", "1a", 0.3803, 0.247, 0.9535], ["Nb", "1a", 0.3698, 0.2531, 0.4547], ["Nb", "1a", 0.441, 0.2099, 0.2034], ["Nb", "1a", 0.7114, 0.5777, 0.2905], ["Nb", "1a", 0.7245, 0.5789, 0.0382], ["Nb", "1a", 0.7064, 0.5826, 0.7875], ["Nb", "1a", 0.7011, 0.5855, 0.5378], ["O", "1a", 0.1038, 0.5398, 0.4077], ["O", "1a", 0.1074, 0.5306, 0.9065], ["O", "1a", 0.1478, 0.3149, 0.0137], ["O", "1a", 0.1419, 0.3235, 0.5143], ["O", "1a", 0.1962, -0.0075, 0.4305], ["O", "1a", 0.1977, -0.0152, 0.9304], ["O", "1a", 0.2908, 0.0797, 0.1381], ["O", "1a", 0.2815, 0.0712, 0.6385], ["O", "1a", 0.3061, 0.74, 0.5552], ["O", "1a", 0.321, 0.7363, 0.0573], ["O", "1a", 0.3262, 0.5366, 0.1617], ["O", "1a", 0.3548, 0.5339, 0.6568], ["O", "1a", 0.4491, 0.8699, 0.2427], ["O", "1a", 0.4384, 0.866, 0.7401], ["O", "1a", 0.4804, 0.6593, 0.3495], ["O", "1a", 0.4769, 0.6535, 0.8472], ["O", "1a", 0.5302, 0.3202, 0.7639], ["O", "1a", 0.5159, 0.3462, 0.2652], ["O", "1a", 0.6152, 0.405, 0.4723], ["O", "1a", 0.6174, 0.4018, 0.9716], ["O", "1a", 0.6419, 0.0695, 0.888], ["O", "1a", 0.6421, 0.0775, 0.3884], ["O", "1a", 0.6928, 0.8642, 0.9889], ["O", "1a", 0.6875, 0.8683, 0.4902], ["O", "1a", 0.7774, 0.2013, 0.0748], ["O", "1a", 0.77, 0.2019, 0.5738], ["O", "1a", 0.8089, -0.0117, 0.6807], ["O", "1a", 0.8373, -0.0064, 0.1827], ["O", "1a", 0.8624, 0.6556, 0.5975], ["O", "1a", 0.8828, 0.6614, 0.0935], ["O", "1a", 0.9568, 0.7378, 0.3061], ["O", "1a", 0.9496, 0.7358, 0.8049], ["O", "1a", 0.9743, 0.4039, 0.7217], ["O", "1a", 1.0038, 0.3891, 0.2272], ["O", "1a", 1.0271, 0.2096, 0.3246], ["O", "1a", 1.023, 0.1985, 0.8232]], "relaxed_in": "r²SCAN", "starting_structure": "a calculated one from the Materials Project"}, "ground_state": {"method": "r²SCAN", "program": "dft", "energy_above_hull_meV_per_atom": 29, "band_gap_eV": 1.08, "magnetic_order": "ferromagnetic", "kind_of_order_is_decided_in_this_method": false}, "notes_on_the_results": {"notes": ["Both edges belong to the minority spin.", "The remaining notes are on the crystal's structure and ground state.", "The crystal's relaxation moved far from the starting structure.", "The magnetic order is undecided, since the lowest states are too close to rank with confidence."]}, "run_times": {"this_property": ["HSE06 single point with band energies (59 atoms, 16 k-points, bands at 4 k-points, spin-polarised): 3.9 min on 32 vCPUs (AMD EPYC)."]}}